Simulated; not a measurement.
{"formula": "TiGeTe6", "space_group": "C2/m", "property": "self-trapping of a carrier as a small polaron", "of": {"carrier": "hole"}, "method": {"name": "r²SCAN+rVV10 supercell at one k-point, searched from several distortions in PBEsol, with the carrier's self-interaction avoided by taking its energy from an orbital of the distorted, neutral cell and its forces from a run with a twentieth of it", "program": "VASP 6.6.1, with our DFT code for the permittivities", "known_error": "In 34 cases in oxides and halides, of which only three were free holes, it agreed with measurement on whether a carrier traps itself."}, "notes": ["Only a few of the crystal's bonds and sites were distorted, so a trap elsewhere isn't ruled out.", "The values leave out spin–orbit coupling."], "caution": "The crystal's structure or ground state is in some doubt; see the notes after the results.", "values": {"trapping_energy_eV": 0.0}, "structure": {"cell": {"a": 14.289, "b": 3.916, "c": 17.631, "beta": 104.96}, "sites": [["Ti", "4i", 0.2357, 0, 0.2598], ["Ge", "4i", 0.2203, 0, 0.4066], ["Te", "4i", 0.0893, 0, 0.1163], ["Te", "4i", 0.1281, 0, 0.6545], ["Te", "4i", 0.1831, 0, 0.8202], ["Te", "4i", 0.3456, 0, 0.9812], ["Te", "4i", 0.3746, 0, 0.5361], ["Te", "4i", 0.4149, 0, 0.7459]], "relaxed_in": "r²SCAN+rVV10", "starting_structure": "a calculated one from the Materials Project"}, "ground_state": {"method": "r²SCAN+rVV10", "program": "our DFT code", "energy_above_hull_meV_per_atom": 0, "magnetic_order": "none"}, "notes_on_the_results": {"notes": ["The supercell has 80 atoms, and its images lie 12.1 Å apart. In that cell, at one mean-value k-point, away from Γ, VASP relaxed eight starting distortions with PBEsol, in which none bound the hole, and then the likeliest of them with r²SCAN+rVV10. In r²SCAN+rVV10, at that k-point, the undistorted cell's highest filled orbital is 80% on Te, 13% on Ti and 7% on Ge, counting only what lies within spheres about the atoms.", "No self-trapped hole was found. From the likeliest starting structure it spread too far to count as localised in both functionals, even when the forces that it exerts on the atoms were artificially increased. So the trapping energy is given as 0. A large polaron, wider than the cell, isn't ruled out.", "A starting distortion around a single atom was calculated for Te and Ti, and for no other element. A lower state may have been missed, since the starting structures covered two of the six sites of Te.", "The remaining notes are on the crystal's structure and ground state.", "In r²SCAN+rVV10, a gap as narrow as this crystal's is often half the real one, or less."]}, "run_times": {"this_property": ["Our DFT code, r²SCAN single point (16 atoms, 24 k-points): 12 s on 4 vCPUs (AMD EPYC).", "Our DFT code, r²SCAN single point (16 atoms, 90 k-points): 7 s on 16 vCPUs (AMD EPYC).", "Our DFT code, r²SCAN single point with band energies, 4 runs (16 atoms, 60 k-points): from 11 s (bands at 11 k-points) to 37 s (bands at 88 k-points) on 16 vCPUs (AMD EPYC), summing to 91 s.", "Our DFT code, r²SCAN DFPT permittivity and Born charges with their ground state (16 atoms, 24 k-points): 7.0 min on 16 vCPUs (AMD EPYC).", "Our DFT code, r²SCAN DFPT Γ-point phonons with their ground state (16 atoms, 24 k-points): 36 min on 16 vCPUs (AMD EPYC)."]}}